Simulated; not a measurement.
{"film": "amorphous Ga–Zn oxide (Ga:Zn = 1:5)", "defect": "one H in an oxygen vacancy", "method": "Plane-wave PAW DFT in VASP 6.6.1, with the potentials In_d, Ga_d_GW, Zn, O and H, at 450 eV, in a periodic amorphous cell of about 72 metal atoms, made self-consistent at the one k-point (¼, ¼, ¼). Each run begins with a rough one in PBEsol, which in a charged cell gives a BRMIX warning, as it starts from neutral atoms. Every run is a single point at a structure that r²SCAN relaxed in our DFT code, in a cell that a learned potential had quenched. A defect's structure is a minimum from a search about one site. It needn't be the lowest there, nor its charge the stable one. The cell has one defect for about 100 O, and a uniform background cancels any charge. Its O are matched to the perfect film's by the least movement, which also names any vacant site, and a distance from the defect is from the nearest of that site and its H. r²SCAN and LAK are meta-GGAs, and HSE06 is a screened hybrid. A quadrupole coupling, as NMR sees it, is C_Q = eQV_zz/h, where V_zz is the largest principal value in size of the electric field gradient at the nucleus, with the atoms at rest and no spin. η is that tensor's asymmetry, from 0 to 1, and near 1 the sign of C_Q means little. Q is 2.85783 for ²H, −25.58 for ¹⁷O, 772 for ¹¹⁵In, 107 for ⁷¹Ga and 122 for ⁶⁷Zn, in mb (Pyykkö, Mol. Phys. 116, 1328, 2018), the last good to 8%. The cores are frozen, so their polarisation is left out. The atoms described are any H, any hydroxyl's O, the nearest metal to any H on metal and, where electrons are trapped, the nearby metal or pair of metals whose spheres gain most s electrons in r²SCAN. Beside an H, those must also match the metals that hold the electrons in our DFT code. If that leaves no O or no metal, the most changed one is added, which is that within 4 Å whose 1s level the defect moves most, up or down. In, Ga and Zn count as bonded to O within 2.65, 2.35 and 2.5 Å, and to H within 2.45, 2.2 and 2.25, and H to O within 1.3.", "film's_making": "The film is modelled by 7 cubic, periodic and stoichiometric cells of 150 atoms, with no surface and no hydrogen of their own. A learned potential cooled each from a melt, at 30 K/ps from 1,900 to 700 K, at no pressure. Most compositions were cooled more slowly, but those like this one then tend to crystallise. 1 more of this film's cells was dropped for beginning to crystallise. r²SCAN relaxed the cells to zero pressure, though a cube keeps a shear stress of about 1 GPa, and aged them: it put a vacancy (neutral, and +2) or a proton at each O, or a hydride beside each metal atom, relaxed, undid that and relaxed again, and kept any form that was over 0.04 eV lower with no O–O or metal–metal bond. A wider search can still find lower ones. A sputtered or ALD film isn't made so, and its structure may differ.", "known_errors": "Against PySCF's r²SCAN with all electrons in 11 small molecules, the gradients at In, Ga and Zn were on average 10 to 12% too small with the usual potentials, and 2 to 4% with semicore ones, which free the next s and p shells. With either they were about 4% too small at O, and 3% too large at H. In four cells of amorphous InGaZnO₄, semicore potentials raised In's by 10%, Ga's by 9% and Zn's by 4%. No value here is corrected for that. In five defects' cells with the usual potentials, a cutoff of 600 eV or four k-points moved an element's in r²SCAN by under 1% on average. No larger cell was tried, and no second code has repeated a film.", "lab_check": "Against seven measured couplings of Zn, Ga and O in crystalline oxides and hydroxides, r²SCAN's median miss was 20%, which misses our bar of 15%, LAK's 20% and HSE06's 18%. r²SCAN's were 20 to 26% too small at three Ga, 43% at the one Zn, and up to 17% too large at three O. With semicore potentials, which we tried afterwards, its median miss was 18%. We found none at In or H, or in a film.", "series": "Quadrupole couplings: single H atoms in oxygen vacancies in amorphous Ga–Zn oxide (Ga:Zn = 1:5)", "cell": {"name": "cell 7, site 113", "atoms_with_no_defect": "Ga12 Zn60 O78", "side_Å": 12.29, "film's_density_g/cm³": 5.27}, "charge": "−1", "hydrogen_is": "H on metal", "metals_about_the_vacant_site_in_the_perfect_film": "Zn5", "atoms_within_4_Å_of_the_defect_or_described_below,_by_their_numbers_in_this_cell,_xyz_in_Å": "the vacant site: 0.98 -0.11 -0.80; H 149: 0.00 0.00 0.00; Zn 27: -0.89 0.62 -1.20; Zn 24: 0.37 0.67 1.48; Zn 39: 0.96 -1.27 -2.46; Zn 70: 1.79 0.90 -2.54; Zn 54: 1.69 -2.13 0.24; O 107: 0.71 -1.30 1.94; O 86: 0.26 2.11 -2.00; O 105: 0.67 -2.80 -1.29; O 116: -0.99 -0.32 -2.89; O 131: -2.61 1.17 -0.50; O 87: -1.15 1.57 2.26; Zn 49: 3.99 -0.07 -0.80; O 119: 1.54 2.27 1.26; Zn 12: 1.24 2.99 -0.57; O 113: 3.50 -1.47 0.49; Zn 59: -2.70 0.78 1.46; O 81: -2.57 -1.18 1.45; Zn 52: -1.09 -2.13 2.12; O 126: 3.63 1.42 -2.07; O 79: 2.20 -1.98 -3.87; Zn 65: -2.17 3.18 -0.43; O 83: -0.42 3.97 0.11", "about_this_form": ["In r²SCAN this form's highest filled level lies over the conduction edge or within 0.3 eV of it, so in a larger cell the band may take its electrons.", "The perfect film here is a lower form of the cell, to which the search for this defect led.", "Its H is bonded as at charge +1, and metals nearby trap the two further electrons. Except in Ga-rich films with no In, such forms nearly always lie over their site's form at +1 in HSE06, even with the Fermi level at the conduction edge."], "nuclei": [{"nucleus": "²H of atom 149", "is": "an H on metal", "neighbours_(and_how_many_O_each_metal_has)": "Zn at 1.62 Å (3 O), Zn at 1.66 Å (3 O); nearest O at 2.44 and 2.91 Å", "C_Q_MHz": {"r²SCAN": 0.077, "LAK": 0.079, "HSE06": 0.079}, "η": {"r²SCAN": 0.36, "LAK": 0.36, "HSE06": 0.36}}, {"nucleus": "¹⁷O of atom 105", "is": "the most changed O within 4 Å", "neighbours_(and_how_many_O_each_metal_has)": "Zn at 1.94 Å (3 O), Zn at 1.96 Å (4 O), Zn at 2.01 Å (4 O), Zn at 2.03 Å (4 O)", "from_the_defect_Å": 2.75, "in_the_perfect_film": "Zn at 1.93 Å (4 O), Zn at 1.97 Å (4 O), Zn at 2.00 Å (4 O), Zn at 2.01 Å (5 O)", "moved_from_there_Å": 0.08, "in_the_perfect_film_in_r²SCAN": {"C_Q_MHz": -2.97, "η": 0.56}, "C_Q_MHz": {"r²SCAN": -3.23, "LAK": -3.07, "HSE06": -3.29}, "η": {"r²SCAN": 0.56, "LAK": 0.51, "HSE06": 0.55}}, {"nucleus": "⁶⁷Zn of atom 27", "is": "the nearest metal to an H on metal", "neighbours": "O at 1.94, 1.94 and 2.05 Å; H at 1.62 Å; nearest metal Zn at 2.93 Å", "from_the_defect_Å": 1.62, "in_the_perfect_film": "O at 1.87, 1.98, 2.00 and 2.06 Å; nearest metal Zn at 2.80 Å", "moved_from_there_Å": 0.07, "in_the_perfect_film_in_r²SCAN": {"C_Q_MHz": -24.8, "η": 0.63}, "C_Q_MHz": {"r²SCAN": 20.0, "LAK": 20.5, "HSE06": 20.7}, "η": {"r²SCAN": 0.36, "LAK": 0.34, "HSE06": 0.36}}, {"nucleus": "⁶⁷Zn of atom 39", "is": "a metal with a share of the trapped electrons", "neighbours": "O at 1.94, 2.01 and 2.22 Å; nearest metal Zn at 2.32 Å", "from_the_defect_Å": 2.02, "in_the_perfect_film": "O at 1.93, 1.94, 1.97 and 2.18 Å; nearest metal Zn at 2.65 Å", "moved_from_there_Å": 0.34, "s_electrons_gained_in_r²SCAN": 0.1, "in_the_perfect_film_in_r²SCAN": {"C_Q_MHz": 30.0, "η": 0.16}, "C_Q_MHz": {"r²SCAN": 24.9, "LAK": 25.2, "HSE06": 25.3}, "η": {"r²SCAN": 0.66, "LAK": 0.69, "HSE06": 0.7}}, {"nucleus": "⁶⁷Zn of atom 70", "is": "a metal with a share of the trapped electrons", "neighbours": "O at 1.97, 2.02 and 2.02 Å; nearest metal Zn at 2.32 Å", "from_the_defect_Å": 2.17, "in_the_perfect_film": "O at 1.93, 1.97, 2.00 and 2.04 Å; nearest metal Zn at 2.65 Å", "moved_from_there_Å": 0.25, "s_electrons_gained_in_r²SCAN": 0.1, "in_the_perfect_film_in_r²SCAN": {"C_Q_MHz": 27.0, "η": 0.45}, "C_Q_MHz": {"r²SCAN": -10.7, "LAK": -11.4, "HSE06": -12.2}, "η": {"r²SCAN": 0.75, "LAK": 0.8, "HSE06": 0.81}}], "other_atoms_within_4_Å": {"columns": "the atom (and its neighbours), its distance from the defect in Å, C_Q in MHz in the perfect film in r²SCAN, the same here in r²SCAN, LAK and HSE06, and η here in r²SCAN", "rows": ["Zn 24 (3 O and 1 H, was 4 O) 1.66 36.6 16.9 17.0 17.2 0.63", "Zn 54 (4 O, was 5 O) 2.38 -14.5 -19.9 -20.3 -21.0 0.71", "O 107 (GaZn3) 2.44 -4.15 -3.35 -3.17 -3.50 0.15", "O 86 (GaZn3) 2.63 -2.97 -3.06 -2.92 -3.14 0.42", "O 116 (Zn4) 2.88 -3.42 -2.64 -2.43 -2.63 0.25", "O 131 (Zn4) 2.91 3.08 -3.24 -3.14 -3.32 0.96", "O 87 (Zn3) 2.98 4.14 3.33 3.04 3.52 0.23", "Zn 49 (4 O) 3.01 35.8 33.1 33.6 32.9 0.19", "O 119 (Zn4) 3.02 -0.86 -0.64 -0.60 -0.65 0.32", "Zn 12 (4 O) 3.12 20.8 21.4 22.0 21.6 0.19", "O 113 (Zn4) 3.15 -3.03 -3.43 -3.26 -3.48 0.68", "Zn 59 (4 O) 3.16 -12.4 -11.9 -12.2 -12.6 0.65", "O 81 (GaZn2) 3.18 4.19 4.52 4.05 4.74 0.21", "Zn 52 (4 O) 3.20 -16.4 -16.7 -16.9 -17.5 0.41", "O 126 (Zn4) 3.32 2.80 3.44 3.22 3.47 0.22", "O 79 (Zn4) 3.80 -3.20 -2.62 -2.64 -2.78 0.40", "Zn 65 (4 O) 3.87 -11.8 -11.9 -12.0 -12.2 0.53", "O 83 (Zn4) 3.99 2.25 2.23 2.10 2.32 0.16"]}, "run_times": ["r²SCAN ground state, with core levels and field gradients, in VASP, 2 runs (150 atoms): 428 to 1,046 s each on 16 vCPUs (AMD EPYC, Intel Xeon).", "LAK ground state, with core levels and field gradients, in VASP (150 atoms): 382 s on 16 vCPUs (Intel Xeon).", "HSE06 ground state, with core levels and field gradients, in VASP (150 atoms): 2,323 s on 16 vCPUs (AMD EPYC)."]}